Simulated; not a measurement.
{"formula": "Ba2Pt3O8", "space_group": "C2/m", "property": "refractive index and optical absorption", "method": {"name": "r²SCAN by independent particles, moved to HSE06's gap, without excitons, local fields, phonons or spin–orbit coupling", "program": "dft", "known_error": "In our tests on 54 crystals with direct gaps over 1.2 eV, it missed the refractive index measured below the gap by 3% on average, while Abbe numbers were about a quarter too high, and absorption near the edge was often only half the measured."}, "notes": ["The onsets share the error of HSE06's gap. We have no test on such crystals, and in our tests on nine compounds of Pd, Pt or Ir without moments, none an oxide, fluoride or chloride, HSE06 missed the measured gap by 0.3 eV on average, either way.", "Coordinates of k are in the reciprocal axes of the conventional cell.", "The remaining notes are on the crystal's structure and ground state.", "In our tests on compounds of Rh, Ir, Pd, Pt or Au with oxygen or a halogen, the gap in r²SCAN was typically 30 to 50% narrower than HSE06's, which may itself be too wide."], "caution": "Some of these results are doubtful; see the notes after them.", "structure": {"cell": {"a": 12.284, "b": 6.353, "c": 5.442, "beta": 109.95}, "sites": [["Ba", "4i", 0.2812, 0, 0.8282], ["Pt", "2a", 0, 0, 0], ["Pt", "4h", 0, 0.2519, 0.5], ["O", "4i", 0.0845, 0, 0.3973], ["O", "4i", 0.4086, 0, 0.5499], ["O", "8j", 0.0927, 0.2213, 0.8863]], "relaxed_in": "r²SCAN", "starting_structure": "a calculated one from the Alexandria database"}, "values": {"refractive_index_at_long_wavelengths": 2.24, "electronic_permittivity": 5.01, "refractive_index_at_589_nm": 2.34, "refractive_index_at_589_nm_by_polarisation": {"nearly perpendicular to the bc plane": 2.18, "along b": 2.41, "at 5° from c": 2.42}, "birefringence_at_long_wavelengths": 0.203, "birefringence_at_589_nm": 0.237, "abbe_number": null, "onset_of_direct_absorption_at_1_per_μm_eV": 2.66, "onset_above_band_gap_eV": 0.17, "onset_of_direct_absorption_at_10_per_μm_eV": 3.95, "direct_absorption_at_589_nm_per_μm": 0, "efficiency_of_an_ideal_solar_cell_0.5_μm_thick_by_direct_absorption_percent": 8.0}, "ground_state": {"method": "r²SCAN", "program": "dft", "energy_above_hull_meV_per_atom": 36, "magnetic_order": "none"}, "notes_on_the_results": {"notes": ["Every transition is moved up by 1.35 eV, which makes the least direct gap 2.61 eV, as in HSE06. The band gap in HSE06 is 2.48 eV, and without phonons nothing is absorbed between the two.", "The transition across r²SCAN's least direct gap, at a point near k = (0, 0.22, 0.5), is forbidden or nearly so: its Kane energy 2|p|²/m is under 0.01 eV. No transition at that point up to 3.0 eV higher has a mean Kane energy of 1 eV.", "Some polarisation reaches 1 per μm at 2.63 eV, and at 3.07 eV all of them do, a spread of 0.45 eV. The first polarisation lies at 47° from c and the last along b, 90° apart.", "Up to 10 eV, the mean ε₂, smoothed, has peaks of 0.84 at 3.3 eV, 5.4 at 5.4 eV, 7.4 at 6.6 eV and 5.4 at 8.0 eV.", "The mean index rises by 0.1072 from 656 to 486 nm, for an Abbe number of 12.5, which doesn't count, since the crystal absorbs at or near those wavelengths.", "Sunlight (AM1.5G) offers 6.4 mA/cm² above the band gap of 2.48 eV, of which a film 500 nm thick on a mirror, with no reflection at its front, absorbs 4.0 by direct transitions. With only the radiative loss of a perfect absorber with that gap, a film's efficiency would be 8.0%. That is as uncertain as the absorption near the edge.", "The shift exceeds the gap that it corrects, so the strength of the absorption near the edge is uncertain. If p, d or f levels of Pt form a band edge, spin–orbit coupling mixes them, which can brighten a weak or forbidden transition, though not one that parity forbids, and can shrink the spread between polarisations.", "Spin–orbit coupling, which is left out, widens the least direct gap by 0.07 eV, and may move the onsets by as much.", "The remaining notes are on the crystal's structure and ground state.", "Learned potentials relaxed some other structures of this formula and put them higher, and DFT didn't calculate them, so one may still be lower."]}, "run_times": {"this_property": ["HSE06 single point with band energies (13 atoms, 75 k-points, bands at 7 k-points): 32 s on 16 vCPUs (AMD EPYC).", "r²SCAN single point with independent-particle optics, 2 runs (13 atoms, 100 k-points): 30 s (1 k-point for the optics, 43 empty bands) and 6.5 min (67 empty bands) on 4 vCPUs (AMD EPYC).", "Together these used 36 vCPU-minutes."]}}